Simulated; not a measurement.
{"compound": "Al2(C7H13N2)2(Me)4", "formula": "C18H38Al2N4", "g_per_mol": 364.5, "ligands_with_charges_guessed_from_their_bond_lengths": {"C7H13N2": "CC(C)[N-]C1=NCCC1, bound by 2 N to 2 metal atoms", "Me": "[CH3-], bound by 1 C"}, "crystal": "The start is a measured structure (at 120 K, Wasslen et al., 2010, doi:10.1039/c0dt00267d; COD 7026205). As it's used here, it's in P2_1/c and is made of molecules, with 2 C18H38Al2N4 in a primitive cell.", "method": "Plane-wave PAW DFT in VASP 6.6.1, at 520 eV, without spin–orbit coupling. rev-vdW-DF2 relaxed the crystal, with its cell and in its starting symmetry unless a mode at Γ proved clearly unstable, and the free molecule. r²SCAN-D4, r²SCAN+rVV10 and, in all but the dearest crystals, PBE0-D4 are single points on those structures. The compound is taken to stay this crystal and to evaporate whole: melting, other crystal forms, the loss of a ligand and decomposition weren't calculated, so a value doesn't show that it can be sublimed. Each molecule is in a cube that keeps it over 9 Å from its images, with a dipole correction. The crystal's k-mesh is 2×2×1 for its energies, in a primitive cell of 7.9×8.4×16.0 Å, and repeats over at least 10.5 Å for its relaxation. PBE0's exact exchange is cut off at 7 Å in both phases. No other size of molecule was tried in the vapour. Every method shares rev-vdW-DF2's harmonic vibrations. The crystal has no thermal expansion or disorder, which overstates the entropy of sublimation and the pressure. The gas is ideal, with one conformer and any mirror image. Above its melting point the real pressure is the liquid's, which is lower. The vibrations come from finite differences, of 0.015 Å in the gas and 0.015 Å in the crystal, in a cell of 248 atoms at one k-point, with Phonopy and no dipole–dipole correction. Imaginary modes count as real, and none as under 8 cm⁻¹. By our own approximation, each group that can turn has a weak further spring, so that its entropy tends to a free rotor's and doesn't grow without limit.", "known_errors": ["In a check against measurements, rev-vdW-DF2 met our marks for enthalpies and temperatures, but missed our mark for changes between like compounds. They're mostly halides, carbonyls, cyclopentadienyls and β-diketonates, with no amide or alkoxide. Some vibrations, single points and gases' shapes were redone after its first scores.", "On 69 measured crystals the enthalpy's mean error was 13% in rev-vdW-DF2, 13% in r²SCAN-D4, 19% in r²SCAN+rVV10 and 11% in PBE0-D4, with biases of +8%, +3%, +17% and +3%. Part of that is the measurements', as two of one compound differ by 13% on average, in the 39 that have several. In rev-vdW-DF2 the change between 92 like pairs was off by 14 kJ/mol (81% of its mean size), with the right sign in 40 of the 53 changes of 10 kJ/mol or more.", "On 29, the kelvins at which a measured pressure is reached were off by 8%, 12%, 8% and 12%, in that order of methods, and the pressures by a mean 1.0, 1.6, 1.0 and 1.7 powers of ten. For the 16 metal-organics, hypothetical packings included, log10 of the calculated pressure over the measured one averaged +1.2, +1.9, +0.1 and +2.4, and 9 M(acac)3's entropies of sublimation were 12 to 20% too high, which r²SCAN+rVV10's high enthalpies offset.", "Hypothetical packings were off by 24% in 25 enthalpies and 15% in 6 temperatures, in rev-vdW-DF2. The worst temperature, ZrBr4's, was off by -44%.", "A second DFT program, our DFT code, repeated 44 early crystals' static energies on the same structures. It differed by a mean 1.5% in r²SCAN+rVV10, but was always lower in rev-vdW-DF2: by 4 to 7% for compounds with carbon, and by up to 18% for halides.", "In small crystals, 680 eV (six tested) or finer grids (five) moved the static energies by 0.6% at most. Another 3 Å on the least vacuum and the mesh's least repeat (eleven) moved them by up to 0.3%, or 2% in SbI3. A larger cell for the vibrations moved six crystals' entropies by up to 1.6%, and their lowest optical modes by up to 7%, but in 39 whose first cell had forces of over 0.04 eV/Å it moved the entropy by up to 6%, and in 17 of those a low mode by 10 to 58%. ", "For a random 30 early molecules of over 35 atoms, a longer search of the gas's shapes, from another seed, gained at most 0.6 kJ/mol (0.3% of the static energy). "], "spin": {"net_unpaired_electrons": "0", "about": "No other spin of the crystal's own molecule was calculated. The monomer's spin was chosen separately."}, "sublimation": [{"change": "Al2(C7H13N2)2(Me)4, crystal → Al2(C7H13N2)2(Me)4, gas", "static_energy_kJ_per_mol": {"rev-vdW-DF2": 146.1, "r²SCAN-D4": 132.0, "r²SCAN+rVV10": 151.3, "PBE0-D4": 123.6, "range": "27.7 kJ/mol, 20% of their mean size"}, "enthalpy_at_298_K_kJ_per_mol": {"rev-vdW-DF2": 140.9, "r²SCAN-D4": 126.9, "r²SCAN+rVV10": 146.2, "PBE0-D4": 118.5, "range": "27.7 kJ/mol, 21% of their mean size"}, "entropy_at_298_K_and_1_bar_J_per_mol_K": 252, "zero_point_change_kJ_per_mol": -4.8}, {"change": "1/2 Al2(C7H13N2)2(Me)4, crystal → AlC9H19N2 (the monomer), gas", "static_energy_kJ_per_mol": {"rev-vdW-DF2": 127.3, "r²SCAN-D4": 122.6, "r²SCAN+rVV10": 134.1, "PBE0-D4": 118.5, "range": "15.6 kJ/mol, 12% of their mean size"}, "enthalpy_at_298_K_kJ_per_mol": {"rev-vdW-DF2": 120.2, "r²SCAN-D4": 115.5, "r²SCAN+rVV10": 127.0, "PBE0-D4": 111.4, "range": "15.6 kJ/mol, 13% of their mean size"}, "entropy_at_298_K_and_1_bar_J_per_mol_K": 262, "zero_point_change_kJ_per_mol": -8.9}], "vapour_pressure_over_the_crystal": {"°C": [25, 50, 100, 150], "log10_Pa": {"r²SCAN-D4": [-1.5, 0.0, 2.5, 4.4], "r²SCAN+rVV10": [-3.5, -1.8, 0.9, 3.0], "PBE0-D4": [-0.8, 3.1, 4.9]}, "K_at_which_it_is_133_Pa_(1_Torr)": {"rev-vdW-DF2": 379, "r²SCAN-D4": 364, "r²SCAN+rVV10": 401, "PBE0-D4": 351, "range": "50 K, 13% of their mean size"}, "share_of_the_molecules_there": {"Al2(C7H13N2)2(Me)4": {"rev-vdW-DF2": 0.0004, "r²SCAN-D4": 0.0067, "r²SCAN+rVV10": 0.00091, "PBE0-D4": 0.025}, "AlC9H19N2 (the monomer)": {"rev-vdW-DF2": 1.0, "r²SCAN-D4": 0.99, "r²SCAN+rVV10": 1.0, "PBE0-D4": 0.97}}}, "parts_of_the_first_static_energy_kJ_per_mol": {"parting_the_rigid_molecules_in_rev-vdW-DF2": 151.5, "their_relaxing_in_the_gas_in_rev-vdW-DF2": -5.4, "the_D4_term_of_r²SCAN-D4": 84.4, "the_D4_term_of_PBE0-D4": 133.1}, "in_rev-vdW-DF2": {"mean_bonds_Å": {"measured": {"Al–N": 1.928, "Al–C": 1.977}, "relaxed_crystal": {"Al–N": 1.942, "Al–C": 1.995}, "gas": {"Al–N": 1.95, "Al–C": 1.987}}, "crystal": {"density_g_per_cm3": 1.149, "short_contacts_between_molecules_Å": {"C···H": 2.81, "H···H": 2.34, "C···C": 3.65, "Al···C": 4.36}, "lowest_optical_modes_at_Γ_cm-1": "36 36 41 44 58 59 59 59 65 67 75 82", "space_group": "P2_1/c", "hall_symbol": "-P 2ybc", "cell_Å_and_degrees": [7.899, 8.36, 17.614, 90.0, 115.032, 90.0], "fractional_sites": "Al 0.2224 0.9079 0.5576; N 0.2140 0.1384 0.5445; N 0.0287 0.8347 0.5901; C 0.1344 0.2117 0.4702; C 0.1558 0.9285 0.7367; C 0.1840 0.6366 0.7067; C 0.2506 0.3529 0.4661; C 0.3673 0.2388 0.6041; C 0.3489 0.3995 0.5589; C 0.0656 0.7881 0.6773; C 0.1907 0.8084 0.4495; C 0.4797 0.8618 0.6445; H 0.0713 0.0378 0.7145; H 0.1680 0.8993 0.7998; H 0.2970 0.9534 0.7415; H 0.1181 0.5338 0.6656; H 0.2024 0.6049 0.7704; H 0.3234 0.6549 0.7083; H 0.3520 0.3109 0.4423; H 0.1680 0.4500 0.4252; H 0.5035 0.1821 0.6184; H 0.3535 0.2506 0.6637; H 0.2593 0.4823 0.5743; H 0.4848 0.4580 0.5759; H 0.9290 0.7656 0.6787; H 0.0500 0.7620 0.4099; H 0.2909 0.7086 0.4621; H 0.2250 0.8963 0.4112; H 0.5220 0.9121 0.7077; H 0.5793 0.9101 0.6210; H 0.5059 0.7316 0.6521"}, "gas": {"Al2(C7H13N2)2(Me)4": {"search": "The learned potential OrbMol-v2 relaxed 24 shaken starts, with any groups turned, and no other isomer tried. DFT relaxed the shape that it has in the crystal's start, and the potential's lowest. They ended within 0.3 kJ/mol.", "ligand_atoms_at_bonding_distance": "Al has 2 C and 2 N (×2)", "dipole_D": 0.0, "symmetry_within_0.3_Å": {"symmetry_number": 1}, "lowest_modes_cm-1": "23 32 50 73 74 81 89 92 106 113 118 120", "structure_Å": "Al -0.115 -1.310 -1.235; Al 0.115 1.310 1.235; N -1.193 0.292 -1.464; N 1.193 -0.292 1.464; N 1.726 -0.860 -0.751; N -1.726 0.860 0.751; C -2.020 0.803 -0.548; C 2.020 -0.803 0.548; C 2.696 0.017 -2.837; C 3.111 -2.399 -2.189; C -2.696 -0.017 2.837; C -3.111 2.399 2.189; C -3.281 1.350 -1.199; C 3.281 -1.350 1.199; C -1.656 0.665 -2.820; C 1.656 -0.665 2.820; C -2.747 1.721 -2.587; C 2.747 -1.721 2.587; C 2.878 -0.972 -1.683; C -2.878 0.972 1.683; C -0.883 -2.444 0.198; C -0.241 -2.221 -3.001; C 0.883 2.444 -0.198; C 0.241 2.221 3.001; H 2.598 1.044 -2.456; H 3.563 -0.025 -3.515; H 1.796 -0.225 -3.421; H 3.174 -3.115 -1.355; H 4.056 -2.448 -2.754; H 2.300 -2.722 -2.854; H -2.598 -1.044 2.456; H -3.563 0.025 3.515; H -1.796 0.225 3.421; H -3.174 3.115 1.355; H -4.056 2.448 2.754; H -2.300 2.722 2.854; H -4.036 0.544 -1.266; H -3.728 2.190 -0.653; H 4.036 -0.544 1.266; H 3.728 -2.190 0.653; H -2.054 -0.221 -3.344; H -0.813 1.048 -3.418; H 2.054 0.221 3.344; H 0.813 -1.048 3.418; H -2.297 2.726 -2.551; H -3.518 1.717 -3.370; H 2.297 -2.726 2.551; H 3.518 -1.717 3.370; H 3.781 -0.657 -1.131; H -3.781 0.657 1.131; H -0.832 -2.033 1.217; H -0.366 -3.422 0.213; H -1.946 -2.662 -0.014; H 0.179 -1.717 -3.887; H -1.314 -2.387 -3.215; H 0.207 -3.228 -2.957; H 0.832 2.033 -1.217; H 0.366 3.422 -0.213; H 1.946 2.662 0.014; H -0.179 1.717 3.887; H 1.314 2.387 3.215; H -0.207 3.228 2.957"}, "AlC9H19N2 (the monomer)": {"search": "The learned potential OrbMol-v2 relaxed 40 shaken starts, with its groups turned and its ligands swung about the metal. DFT relaxed the shape that it has in the crystal's start, and the potential's lowest. They ended within 0.3 kJ/mol.", "net_unpaired_electrons": 0, "ligand_atoms_at_bonding_distance": "Al has 2 C and 2 N", "dipole_D": 3.9, "symmetry_within_0.3_Å": {"symmetry_number": 1, "is_chiral": true}, "lowest_modes_cm-1": "27 43 57 93 95 110 115 135 158 159 193 226", "structure_Å": "Al -0.997 -1.054 -0.488; N 0.295 0.430 -0.563; N -0.490 -0.480 1.317; C 0.286 0.461 0.764; C -0.255 -2.792 -1.041; C -2.821 -0.508 -0.993; C 2.498 0.524 -1.649; C 0.455 1.586 -2.695; C 0.900 1.388 1.784; C -0.613 -0.261 2.751; C 0.606 0.629 3.096; C 1.171 1.248 -1.387; H -0.215 -2.885 -2.140; H -0.863 -3.638 -0.678; H 0.771 -2.941 -0.664; H -3.070 0.498 -0.614; H -3.583 -1.203 -0.600; H -2.953 -0.484 -2.088; H 3.012 0.292 -0.703; H 3.169 1.140 -2.267; H 2.311 -0.426 -2.174; H -0.488 2.118 -2.500; H 1.088 2.213 -3.339; H 0.217 0.660 -3.245; H 1.969 1.576 1.608; H 0.383 2.363 1.740; H -0.607 -1.213 3.304; H -1.564 0.254 2.991; H 0.418 1.297 3.948; H 1.466 -0.010 3.350; H 1.387 2.194 -0.852"}}}, "run_times": ["r²SCAN single point on a molecule, to choose its spin, in VASP, 2 runs (31 to 62 atoms): 59 to 87 s each on 16 vCPUs (AMD EPYC).", "rev-vdW-DF2 relaxation of a crystal and its cell in VASP (124 atoms): 572 s on 16 vCPUs (AMD EPYC).", "rev-vdW-DF2 force constants of a crystal by finite differences in VASP, 5 runs (248 atoms): 1,804 to 2,516 s each on 32 vCPUs (AMD EPYC).", "phonons and free energies from the force constants, in Phonopy (124 atoms): 5 s on 4 vCPUs (AMD EPYC).", "single points on a crystal, up to r²SCAN+rVV10, in VASP (124 atoms): 254 s on 16 vCPUs (AMD EPYC).", "single points on a crystal, up to PBE0, in VASP (124 atoms): 1,036 s on 16 vCPUs (AMD EPYC).", "rev-vdW-DF2 single point on a molecule in its crystal's shape, in VASP (62 atoms): 136 s on 16 vCPUs (AMD EPYC).", "a search of a molecule's shapes, with the learned potential OrbMol-v2, 3 runs (31 to 62 atoms): 72 to 287 s each on 8 vCPUs (AMD EPYC, Intel Xeon).", "rev-vdW-DF2 relaxation of a molecule in VASP, 4 runs (31 to 62 atoms): 601 to 1,231 s each on 16 vCPUs (AMD EPYC, Intel Xeon).", "rev-vdW-DF2 force constants of a molecule by finite differences in VASP, 10 runs (31 to 62 atoms): 1,076 to 3,428 s each on 16 vCPUs (AMD EPYC, Intel Xeon).", "single points on a molecule, up to r²SCAN+rVV10, in VASP, 2 runs (31 to 62 atoms): 256 to 541 s each on 16 vCPUs (AMD EPYC).", "single points on a molecule, up to PBE0, in VASP, 2 runs (31 to 62 atoms): 119 to 273 s each on 16 vCPUs (AMD EPYC)."]}